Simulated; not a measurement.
{"formula": "Ca3Ag7Zn4", "space_group": "C2/m", "property": "optical response and colour of a metal", "method": {"name": "r²SCAN", "program": "dft", "known_error": "In our tests on 21 metals, its reflectance near 633 nm missed the measured one by 4 percentage points in the median, but by 19 to 28 in copper, TiN and AuAl₂, and in an earlier test by 38 in VN."}, "notes": ["The spectrum is that of independent particles, without local fields or spin–orbit coupling. The free electrons' damping isn't calculated, but taken as 0.1 eV. The transitions between bands are smeared by 0.1 eV, and their lifetimes, which would smooth peaks and dips, are left out.", "A reflectance is a flat surface's at normal incidence, and the colour is that of its mirror reflection in daylight. They and ε are means over polarisations. The film is free-standing and has that mean ε, and the sunlight is AM1.5G. The sphere is far smaller than the wavelength, and a value for a range is a mean over photon energy.", "r²SCAN puts the filled d bands of Ag too high, so any transitions from them begin too low, in a true metal by some tenths of an eV.", "The lowest plasmon is taken as the first energy at which ε₁ rises through zero with an ε₂ under 2, or under 5 if that zero is sharp. The strongest peak of energy loss can lie far higher."], "values": {"unscreened_plasma_energy_of_free_electrons_eV": 4.89, "least_unscreened_plasma_energy_over_polarisations_eV": 4.16, "polarisation_of_plasmon_and_onset": "in the direction in which the crystal conducts best", "lowest_plasmon_eV": 4.15, "interband_onset_eV": null, "width_of_clear_window_above_plasmon_eV": 0.0, "reflectance_percent": {"450 nm": 75, "550 nm": 78, "633 nm": 80, "650 nm": 80}, "permittivity_at_633_nm": {"ε1": -18, "ε2": 11}, "interband_ε2": {"0.5 eV": 106, "0.75 eV": 64, "1 eV": 39, "1.25 eV": 28, "1.5 eV": 20, "2 eV": 9.7, "3 eV": 3.4, "5 eV": 4.0}, "plasmonic_quality_−ε1/ε2_at_633_nm": 1.7, "colour_CIELAB": {"L*": 91, "a*": 0, "b*": 3, "C*": 3}, "sunlight_absorbed_by_an_opaque_piece_percent": 20, "daylight_through_a_10_nm_film_percent": 35, "width_of_hyperbolic_range_eV": 0.0, "absorption_of_a_small_sphere_in_water_um2_per_um3": {"400 to 700 nm": 22, "700 to 1350 nm": 2.8}, "mean_interband_ε2_from_800_to_2500_nm": 47}, "structure": {"cell": {"a": 16.271, "b": 4.445, "c": 9.447, "beta": 124.86}, "sites": [["Ca", "2a", 0, 0, 0], ["Ca", "4i", 0.3103, 0, 0.3153], ["Ag", "2c", 0, 0, 0.5], ["Ag", "4i", 0.1368, 0, 0.4067], ["Ag", "4i", 0.3173, 0, 0.9634], ["Ag", "4i", 0.4996, 0, 0.2867], ["Zn", "4i", 0.1236, 0, 0.8409], ["Zn", "4i", 0.3292, 0, 0.6968]], "relaxed_in": "r²SCAN", "starting_structure": "a calculated one from the Alexandria database"}, "ground_state": {"method": "r²SCAN", "program": "dft", "energy_above_hull_meV_per_atom": 16, "magnetic_order": "none"}, "notes_on_the_results": {"notes": ["The free electrons' plasma energy is 4.89 eV (5.6 along b, 4.9 perpendicular to the bc plane and 4.2 along c). The plasmon is given for light polarised in the direction in which the crystal conducts best. With the transitions between bands, the lowest plasmon lies at 4.15 eV, where that polarisation's ε₁ rises through zero and ε₂, with the free electrons' part, is 1.9.", "Up to 8 eV, the mean ε₂ of the transitions between bands has a local peak of 4.2 at 5.4 eV. For light polarised in the direction in which the crystal conducts best, the ε₂ of the transitions between bands is already over 1 at 0.3 eV, the lowest energy that is looked at, so no onset is given. It is over 1 at the plasmon, so no clear window, in which it would stay under 1, opens there.", "At 633 nm, depending on the polarisation, the reflectance runs from 77 to 82%, a contrast of 5 points.", "Between 0.5 and 5 eV, a small sphere of it in water absorbs with its most prominent peak at 3.62 eV, where its cross-section for each volume is 173 μm² per μm³ and ε is −3.3 + 2.0i for the polarisation that absorbs most. The sphere's plasmon needs ε₁ near −3.5 and a small ε₂.", "From 5.09 eV to 5.79 eV, ε₁ is negative for one polarisation and positive for another, and that is the widest of several such stretches. But to count as hyperbolic it has to be larger in size than ε₂ in both, and no such range is 0.05 eV wide. Within that stretch it comes nearest at 5.30 eV, where ε is −0.47 + 4.5i along b and 0.40 + 3.8i at 17° from c."]}, "run_times": {"this_property": ["r²SCAN single point with independent-particle optics (14 atoms, 240 k-points, 204 bands, k·p interpolation between the k-points): 76 s on 16 vCPUs (AMD EPYC)."]}}